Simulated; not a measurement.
{"formula": "RaHgBr4", "space_group": "I4_1/amd", "property": "spin–orbit splittings at the band edges", "method": {"name": "r²SCAN with spin–orbit coupling", "program": "dft", "known_error": "In our tests on 11 semiconductors with no atom heavier than tellurium, r²SCAN's split-off energies were typically 5% under the measured ones (in Carrier and Wei, arXiv:cond-mat/0403409), while its gaps are usually too narrow, and its spin splittings have had only one test against measurement (Sakano et al., arXiv:1205.3005)."}, "notes": ["The bands, and so the gap, were made self-consistent with spin–orbit coupling, with no atom moved.", "The crystal has an inversion, which with time reversal keeps every level twofold, so no band's spins are split.", "The remaining notes are on the crystal's structure and ground state.", "Nearly all the compounds of Ra from which the hull is built are copies of like elements' compounds, so a missing competing phase is likelier than usual.", "The gap of a halide in r²SCAN+rVV10 is typically 25 to 35% too narrow, by our tests.", "With spin–orbit coupling a gap in r²SCAN+rVV10 is usually too narrow, so it needn't be nearer the real one than the gap without."], "values": {"r²SCAN_gap_without_the_coupling_eV": 2.77, "r²SCAN_gap_with_the_coupling_eV": 2.63, "valence_top_at": "Γ", "conduction_bottom_at": "Γ", "valence_spin_splitting_meV": 0, "valence_spin_splitting_coefficient_α_eV_Å": 0, "conduction_spin_splitting_meV": 0, "conduction_spin_splitting_coefficient_α_eV_Å": 0}, "structure": {"origin_choice": 2, "cell": {"a": 10.473, "c": 9.225}, "sites": [["Ra", "4a", 0, 0.75, 0.125], ["Hg", "4b", 0, 0.25, 0.375], ["Br", "16h", 0, 0.0649, 0.1819]], "relaxed_in": "r²SCAN+rVV10", "starting_structure": "a guess, made by putting other elements into a known structure and scaling its cell"}, "ground_state": {"method": "r²SCAN+rVV10", "program": "dft", "energy_above_hull_meV_per_atom": 94, "magnetic_order": "none"}, "notes_on_the_results": {"notes": ["Without the coupling, neither edge is a threefold level that lies clear of the other bands, so no split-off energy is given."]}, "run_times": {"this_property": ["r²SCAN single point, 2 runs (12 atoms): 15 s (3×3×3 k-mesh) and 18 s (72 k-points) on 4 vCPUs (Intel Xeon).", "r²SCAN single point with band energies, 2 runs (12 atoms, 3×3×3 k-mesh): 21 s (bands at 12 k-points) and 25 s (bands at 25 k-points) on 4 vCPUs (Intel Xeon).", "r²SCAN+SOC single point with band energies (12 atoms, 3×3×3 k-mesh, with a search for the band edges over many further k-points): 3.5 min on 16 vCPUs (Intel Xeon).", "Together these used 62 vCPU-minutes."]}}